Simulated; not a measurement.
{"material": "amorphous Nd₀.₆Sc₀.₄O₁.₂₉N₀.₁₄ on monolayer WSe₂", "family": "amorphous insulators on monolayer channels", "design": {"channel": "WSe2", "host": "Nd", "guest": "Sc", "share": 0.4, "nitrogen": 0.1}, "what": "one periodic stack of amorphous Nd₀.₆Sc₀.₄O₁.₂₉N₀.₁₄ and monolayer WSe₂, with two interfaces", "formula": "Nd30Sc20W12H8N8O67Se24", "method": "A stack is periodic, with one perfect trigonal prismatic sheet of 12 formula units between the two faces of a film of the insulator. The film was melted and quenched alone by the learned potential PET-MAD, with every mass set to 25 u, and four hydrogens on each face, which extra anions balance (two H₂O in an oxide). Restraints kept it within 21 Å, the anions apart, and each hydrogen on an anion near its face. That potential, with D3's dispersion, laid the sheet on the film and set the stack's height. Then r²SCAN+rVV10 relaxed its atoms for up to about eight steps at Γ, and r²SCAN at one other k-point lined up the sheet and the film's middle by the potentials at their atoms. The insulator's edges are medians over 6 cells of the glass alone, which PET-MAD quenched and r²SCAN relaxed. They are from PBE0 with 1/ε∞ of exact exchange, in one snapshot of PET-MAD's zero-point and 300 K vibrations. The sheet is cut from the 2H crystal, as r²SCAN+rVV10 relaxes that. Its edges are the free sheet's in HSE06, each moved as spin–orbit coupling moves r²SCAN's. The code is our DFT code, but for the crystal, the spin–orbit shifts and the glass's ε∞, which are VASP's.", "check_against_measurements": {"summary": "This method failed its check, against 20 barriers for holes by photoemission on MoS₂ and WS₂ of one or more layers. A change of insulator was 1.31 eV off (root mean square), where 0.5 was allowed and predicting no change gives 1.28. The values were 1.0 eV off, and the worst, one each of TiO₂ and ZnO, 2.5 eV. Three changes of channel on silica were 0.95 eV off, against 0.57. Six conduction edges by internal photoemission were from 0.4 eV too low to 1.4 eV too high. These figures are from before hydrogen was tethered to the anions in the melt. The channel's gap, which the barrier for electrons subtracts, is unchecked, as are the density, the permittivity and the bonds.", "properties": {}}, "known_limit": "Where our DFT code holds a lanthanide's 4f shell in the core, it uses pslibrary's PAW files with an added f projector. That projector was set by agreement with VASP, so a repeat in VASP isn't wholly independent.", "caveats": ["The barriers rest on the dipoles of the film's faces, which the potential and the assumed amount of hydrogen set, and the standard errors leave that out. The potential feels no long-range field, and nothing keeps a film unpolarised. So a stack's barriers are for the film's middle, between faces whose own can differ by 2 eV. An insulator that is grown on a sheet may meet it quite differently, and its screening of the sheet's gap isn't included.", "A stack has a gap if r²SCAN gives it over 0.3 eV at its one k-point. The others are averaged in, and the mean is unsound if they are the majority.", "The learned potential treated Nd as La. DFT has Nd with its 4f shell in the core, so the edges leave out any 4f levels.", "By our own rule, a cell is partly crystallised if its cations' strongest Bragg peak is over half a perfect crystal's. Glassy ones have 0.15 to 0.4 of it, and some lie between.", "The hybrid's gaps of these glasses can miss those of real films by about 2 eV either way. Silica's is 9.9 eV against a measured 8.9 (Afanas'ev and Stesmans, 2000).", "The quick quench leaves defects in some films, such as molecules of water, or silicon with under four anions."], "this_stack": {"electron_barrier_ev": 2.639, "hole_barrier_ev": -0.21, "r2scan_gap_at_one_k_point_ev": 0.887}, "mean_of_all_stacks": {"electron_barrier_ev": 2.595, "hole_barrier_ev": -0.166, "percent_with_a_gap": 86.667}, "partly_crystallised": false, "strongest_bragg_peak_of_the_cations": 0.3, "closest_pair_across_without_hydrogen": {"atoms": "Se–O", "angstrom": 2.92}, "hydrogens_on_no_anion": 0, "oxygens_with_two_or_more_hydrogens": 0, "quench_ps": 14.7, "structure_from_learned_potential": {"lattice_angstrom": [[11.424, 0.0, 0.0], [-5.712, 9.894, 0.0], [0.0, 0.0, 25.136]], "sites_fractional": [["W", 0.1609, 0.6652, 0.0567], ["Se", 0.8293, 0.3309, 0.9915], ["Se", 0.8295, 0.3352, 0.1237], ["W", 0.3273, 0.9994, 0.0575], ["Se", 0.9953, 0.6652, 0.9898], ["Se", 0.9944, 0.6658, 0.1226], ["W", 0.1605, 0.164, 0.0578], ["Se", 0.828, 0.8325, 0.9902], ["Se", 0.8288, 0.8311, 0.1206], ["W", 0.3275, 0.4993, 0.0575], ["Se", 0.9968, 0.1677, 0.9919], ["Se", 0.9949, 0.1655, 0.1245], ["W", 0.4919, 0.8291, 0.0584], ["Se", 0.1611, 0.4984, 0.9908], ["Se", 0.1613, 0.4997, 0.1234], ["W", 0.4957, 0.3336, 0.057], ["Se", 0.1629, 0.0, 0.9903], ["Se", 0.1605, 0.9976, 0.1237], ["W", 0.6602, 0.6634, 0.0565], ["Se", 0.3264, 0.3316, 0.9921], ["Se", 0.3284, 0.3321, 0.1232], ["W", 0.8299, 0.0007, 0.0575], ["Se", 0.4941, 0.6651, 0.9913], ["Se", 0.4949, 0.6635, 0.1241], ["W", 0.6622, 0.1684, 0.0585], ["Se", 0.3286, 0.8333, 0.9912], ["Se", 0.3258, 0.8315, 0.1233], ["W", 0.8284, 0.4991, 0.0564], ["Se", 0.496, 0.1663, 0.9917], ["Se", 0.494, 0.1671, 0.1234], ["W", 0.997, 0.8327, 0.056], ["Se", 0.6614, 0.4983, 0.99], ["Se", 0.662, 0.4984, 0.1228], ["W", 0.9954, 0.3325, 0.0579], ["Se", 0.6584, 0.9989, 0.995], ["Se", 0.6609, 0.9983, 0.1236], ["O", 0.0244, 0.1202, 0.8159], ["O", 0.6803, 0.3136, 0.6696], ["Sc", 0.1979, 0.922, 0.5585], ["O", 0.332, 0.3154, 0.261], ["N", 0.353, 0.1249, 0.3424], ["O", 0.2215, 0.4264, 0.3977], ["O", 0.0114, 0.3499, 0.6472], ["Nd", 0.2493, 0.2112, 0.8124], ["Nd", 0.9085, 0.7944, 0.6667], ["O", 0.7167, 0.7022, 0.5894], ["Sc", 0.0618, 0.7186, 0.434], ["O", 0.1701, 0.5009, 0.548], ["O", 0.086, 0.7458, 0.6982], ["O", 0.4052, 0.5126, 0.5052], ["Sc", 0.1672, 0.0671, 0.4595], ["O", 0.2114, 0.5934, 0.7524], ["Nd", 0.7882, 0.7156, 0.5036], ["Nd", 0.5124, 0.5901, 0.8528], ["O", 0.7676, 0.7673, 0.3442], ["O", 0.1262, 0.9667, 0.6234], ["O", 0.2739, 0.8099, 0.3196], ["Nd", 0.3581, 0.6971, 0.5078], ["O", 0.7899, 0.0054, 0.3748], ["O", 0.4455, 0.6665, 0.3461], ["Sc", 0.2164, 0.5833, 0.832], ["O", 0.2113, 0.7559, 0.5737], ["O", 0.498, 0.9267, 0.4739], ["O", 0.4793, 0.7471, 0.5855], ["Sc", 0.629, 0.8376, 0.3437], ["Nd", 0.4641, 0.5464, 0.2672], ["Nd", 0.3145, 0.1692, 0.6593], ["Nd", 0.4485, 0.8854, 0.2556], ["O", 0.6747, 0.586, 0.2503], ["Nd", 0.3403, 0.754, 0.6577], ["Nd", 0.3819, 0.94, 0.3988], ["Nd", 0.7957, 0.2621, 0.5989], ["O", 0.7678, 0.3689, 0.8733], ["O", 0.3866, 0.7112, 0.8695], ["O", 0.8846, 0.0815, 0.5373], ["Nd", 0.4753, 0.5485, 0.4175], ["Sc", 0.5833, 0.2643, 0.8522], ["Nd", 0.9838, 0.1521, 0.7056], ["Nd", 0.7779, 0.5622, 0.3313], ["O", 0.3437, 0.27, 0.4338], ["O", 0.065, 0.885, 0.4013], ["N", 0.0461, 0.771, 0.8238], ["Sc", 0.4893, 0.0781, 0.5174], ["Sc", 0.5249, 0.608, 0.6341], ["N", 0.3246, 0.5398, 0.6603], ["Sc", 0.4488, 0.0679, 0.7751], ["N", 0.6519, 0.1161, 0.8022], ["O", 0.9498, 0.5613, 0.3871], ["Sc", 0.7326, 0.2478, 0.7369], ["O", 0.481, 0.4081, 0.6169], ["O", 0.2293, 0.2787, 0.7305], ["O", 0.0179, 0.0179, 0.3039], ["Nd", 0.2068, 0.2464, 0.3416], ["Sc", 0.8867, 0.5542, 0.8357], ["O", 0.6469, 0.5041, 0.454], ["O", 0.2621, 0.0477, 0.7501], ["O", 0.8661, 0.9047, 0.7412], ["O", 0.512, 0.4408, 0.3456], ["O", 0.0324, 0.9231, 0.5195], ["O", 0.6979, 0.5868, 0.6843], ["Sc", 0.6526, 0.4951, 0.7546], ["Nd", 0.4407, 0.3387, 0.5229], ["O", 0.8588, 0.2472, 0.4274], ["Nd", 0.7836, 0.3954, 0.4617], ["O", 0.5438, 0.2864, 0.7741], ["O", 0.051, 0.121, 0.4163], ["Nd", 0.7342, 0.023, 0.466], ["O", 0.7319, 0.6043, 0.8246], ["Nd", 0.163, 0.9199, 0.2932], ["O", 0.6287, 0.8249, 0.2634], ["Nd", 0.5462, 0.933, 0.876], ["Sc", 0.0373, 0.0663, 0.5731], ["N", 0.4159, 0.0559, 0.8578], ["Sc", 0.6851, 0.4573, 0.623], ["O", 0.2698, 0.4421, 0.8256], ["Nd", 0.4784, 0.2257, 0.2657], ["O", 0.672, 0.3183, 0.3451], ["N", 0.3968, 0.8886, 0.7401], ["Sc", 0.0304, 0.5693, 0.5566], ["O", 0.5559, 0.1973, 0.4531], ["O", 0.9015, 0.9826, 0.6364], ["Sc", 0.3097, 0.4794, 0.7383], ["Nd", 0.6326, 0.9118, 0.7471], ["O", 0.1799, 0.2022, 0.5194], ["Nd", 0.8815, 0.8789, 0.8277], ["O", 0.0358, 0.3339, 0.307], ["Sc", 0.4948, 0.2751, 0.3907], ["O", 0.3001, 0.6264, 0.2481], ["O", 0.661, 0.3566, 0.5526], ["O", 0.9255, 0.2969, 0.7551], ["O", 0.4598, 0.347, 0.8752], ["Nd", 0.185, 0.583, 0.3492], ["Nd", 0.9028, 0.2584, 0.846], ["Nd", 0.6948, 0.9252, 0.602], ["O", 0.8267, 0.4715, 0.7625], ["O", 0.9481, 0.6318, 0.4995], ["O", 0.6473, 0.817, 0.829], ["Nd", 0.0792, 0.3167, 0.4725], ["N", 0.2312, 0.708, 0.4296], ["O", 0.0287, 0.4963, 0.8538], ["O", 0.6651, 0.7889, 0.4565], ["O", 0.5774, 0.7822, 0.6768], ["Sc", 0.19, 0.8434, 0.7591], ["O", 0.5598, 0.9752, 0.3383], ["O", 0.9201, 0.3781, 0.5249], ["O", 0.495, 0.5315, 0.7645], ["O", 0.9045, 0.5374, 0.6181], ["Nd", 0.8247, 0.8134, 0.2469], ["Nd", 0.0036, 0.5122, 0.7043], ["Nd", 0.7885, 0.1963, 0.3371], ["O", 0.3783, 0.0971, 0.5787], ["O", 0.7446, 0.1, 0.6848], ["O", 0.638, 0.0717, 0.5568], ["O", 0.3473, 0.0103, 0.2356], ["Sc", 0.9314, 0.9463, 0.3729], ["O", 0.1544, 0.2164, 0.6278], ["N", 0.6732, 0.1505, 0.2439], ["O", 0.7986, 0.0374, 0.8889], ["Sc", 0.1868, 0.4025, 0.6109], ["O", 0.2874, 0.9877, 0.4832], ["O", 0.9535, 0.7299, 0.2763], ["H", 0.704, 0.2178, 0.213], ["H", 0.2404, 0.5906, 0.218], ["H", 0.7096, 0.0894, 0.2312], ["H", 0.0381, 0.3315, 0.2687], ["H", 0.838, 0.0427, 0.9233], ["H", 0.3368, 0.0238, 0.8838], ["H", 0.1029, 0.8046, 0.8582], ["H", 0.4322, 0.3301, 0.9122]]}, "structure_after_r2scan": {"lattice_angstrom": [[11.424, 0.0, 0.0], [-5.712, 9.894, 0.0], [0.0, 0.0, 25.136]], "sites_fractional": [["W", 0.1504, 0.613, 0.0637], ["Se", 0.8189, 0.2806, 0.9968], ["Se", 0.8188, 0.2817, 0.1294], ["W", 0.3186, 0.9486, 0.0641], ["Se", 0.985, 0.6132, 0.9964], ["Se", 0.9839, 0.6132, 0.1302], ["W", 0.1506, 0.1117, 0.064], ["Se", 0.8173, 0.7792, 0.9971], ["Se", 0.8184, 0.7796, 0.1287], ["W", 0.3173, 0.4462, 0.0643], ["Se", 0.9853, 0.1132, 0.9974], ["Se", 0.9838, 0.1124, 0.1304], ["W", 0.4825, 0.7777, 0.0648], ["Se", 0.1516, 0.4469, 0.9971], ["Se", 0.1505, 0.4465, 0.1305], ["W", 0.4855, 0.2803, 0.0636], ["Se", 0.1524, 0.9471, 0.9969], ["Se", 0.1513, 0.9461, 0.1309], ["W", 0.6496, 0.6113, 0.0639], ["Se", 0.3169, 0.2795, 0.9979], ["Se", 0.3177, 0.2785, 0.1305], ["W", 0.8173, 0.9468, 0.0632], ["Se", 0.4834, 0.6123, 0.9976], ["Se", 0.484, 0.6115, 0.1312], ["W", 0.6516, 0.1143, 0.0634], ["Se", 0.318, 0.7807, 0.9977], ["Se", 0.3166, 0.7811, 0.1306], ["W", 0.8181, 0.4474, 0.063], ["Se", 0.4851, 0.114, 0.9969], ["Se", 0.4863, 0.1149, 0.1304], ["W", 0.9862, 0.78, 0.0632], ["Se", 0.6511, 0.4467, 0.9967], ["Se", 0.6516, 0.4462, 0.1306], ["W", 0.985, 0.28, 0.0635], ["Se", 0.6464, 0.9429, 0.9984], ["Se", 0.651, 0.9469, 0.1301], ["O", 0.0313, 0.1172, 0.8321], ["O", 0.7096, 0.3466, 0.6701], ["Sc", 0.2177, 0.9452, 0.5546], ["O", 0.3341, 0.3441, 0.2623], ["N", 0.3427, 0.1538, 0.3462], ["O", 0.218, 0.4496, 0.4018], ["O", 0.0084, 0.3585, 0.6395], ["Nd", 0.2511, 0.2264, 0.8076], ["Nd", 0.9265, 0.8128, 0.6589], ["O", 0.7214, 0.685, 0.5899], ["Sc", 0.0435, 0.7412, 0.4336], ["O", 0.176, 0.512, 0.5346], ["O", 0.1007, 0.7564, 0.6902], ["O", 0.4651, 0.5619, 0.5249], ["Sc", 0.1775, 0.1019, 0.4581], ["O", 0.2126, 0.5935, 0.7408], ["Nd", 0.7559, 0.7211, 0.5016], ["Nd", 0.5228, 0.601, 0.8383], ["O", 0.7762, 0.7851, 0.3478], ["O", 0.1338, 0.9813, 0.6173], ["O", 0.2684, 0.8299, 0.3281], ["Nd", 0.3582, 0.7187, 0.5057], ["O", 0.7948, 0.0226, 0.3757], ["O", 0.4318, 0.6787, 0.3525], ["Sc", 0.2276, 0.5923, 0.8213], ["O", 0.2195, 0.77, 0.5685], ["O", 0.4878, 0.9489, 0.479], ["O", 0.4827, 0.7841, 0.58], ["Sc", 0.6264, 0.8438, 0.3585], ["Nd", 0.4694, 0.5765, 0.2758], ["Nd", 0.3135, 0.1836, 0.6558], ["Nd", 0.4495, 0.8995, 0.2717], ["O", 0.6736, 0.6097, 0.2496], ["Nd", 0.3369, 0.7551, 0.6549], ["Nd", 0.3695, 0.9632, 0.4061], ["Nd", 0.801, 0.2949, 0.5969], ["O", 0.7761, 0.371, 0.8743], ["O", 0.4032, 0.7193, 0.859], ["O", 0.8491, 0.0088, 0.5252], ["Nd", 0.4568, 0.553, 0.4218], ["Sc", 0.5914, 0.2854, 0.8507], ["Nd", 0.9893, 0.1641, 0.6934], ["Nd", 0.7744, 0.5791, 0.3282], ["O", 0.3523, 0.3087, 0.4381], ["O", 0.0853, 0.9194, 0.3975], ["N", 0.0508, 0.7713, 0.8158], ["Sc", 0.5116, 0.1166, 0.5192], ["Sc", 0.5056, 0.618, 0.6089], ["N", 0.3174, 0.5409, 0.6465], ["Sc", 0.4584, 0.0774, 0.7741], ["N", 0.6593, 0.1144, 0.7958], ["O", 0.9388, 0.5786, 0.3865], ["Sc", 0.7423, 0.249, 0.7319], ["O", 0.4905, 0.4187, 0.6191], ["O", 0.2245, 0.2823, 0.7253], ["O", 0.0208, 0.041, 0.3024], ["Nd", 0.2006, 0.2684, 0.3398], ["Sc", 0.8978, 0.5556, 0.8348], ["O", 0.6375, 0.5147, 0.4545], ["O", 0.2727, 0.0625, 0.7491], ["O", 0.9087, 0.9319, 0.7326], ["O", 0.5187, 0.4743, 0.3489], ["O", 0.0582, 0.9426, 0.5125], ["O", 0.7649, 0.6069, 0.6893], ["Sc", 0.6693, 0.4976, 0.7503], ["Nd", 0.4559, 0.356, 0.5244], ["O", 0.8451, 0.2571, 0.4279], ["Nd", 0.7852, 0.4177, 0.461], ["O", 0.5521, 0.2917, 0.7722], ["O", 0.0589, 0.1482, 0.4126], ["Nd", 0.7175, 0.0319, 0.464], ["O", 0.7359, 0.5997, 0.8226], ["Nd", 0.1609, 0.9367, 0.2975], ["O", 0.6187, 0.8333, 0.274], ["Nd", 0.5621, 0.9469, 0.8678], ["Sc", 0.0309, 0.063, 0.566], ["N", 0.4382, 0.0751, 0.8589], ["Sc", 0.6988, 0.4926, 0.621], ["O", 0.2837, 0.4534, 0.815], ["Nd", 0.4653, 0.2431, 0.2703], ["O", 0.6578, 0.3319, 0.3357], ["N", 0.4016, 0.8945, 0.739], ["Sc", 0.0362, 0.5914, 0.5474], ["O", 0.5661, 0.2248, 0.4496], ["O", 0.9004, 0.9907, 0.6293], ["Sc", 0.3177, 0.486, 0.7258], ["Nd", 0.6283, 0.9136, 0.7401], ["O", 0.1608, 0.2265, 0.5181], ["Nd", 0.8993, 0.8816, 0.8158], ["O", 0.0213, 0.3527, 0.3139], ["Sc", 0.4977, 0.3034, 0.3921], ["O", 0.3015, 0.6473, 0.2553], ["O", 0.6602, 0.3665, 0.5503], ["O", 0.9327, 0.295, 0.7489], ["O", 0.4597, 0.3628, 0.8715], ["Nd", 0.1819, 0.6067, 0.356], ["Nd", 0.9076, 0.2651, 0.839], ["Nd", 0.6955, 0.9515, 0.6022], ["O", 0.837, 0.4632, 0.7658], ["O", 0.9252, 0.6474, 0.4982], ["O", 0.6741, 0.8384, 0.8222], ["Nd", 0.0642, 0.3313, 0.4672], ["N", 0.2119, 0.7307, 0.4366], ["O", 0.0436, 0.4994, 0.8501], ["O", 0.6253, 0.7895, 0.4436], ["O", 0.5692, 0.7803, 0.6696], ["Sc", 0.196, 0.8556, 0.7525], ["O", 0.5554, 0.9874, 0.3538], ["O", 0.9238, 0.397, 0.521], ["O", 0.5076, 0.5381, 0.7533], ["O", 0.9171, 0.552, 0.6107], ["Nd", 0.8198, 0.8378, 0.2545], ["Nd", 0.9935, 0.5215, 0.6975], ["Nd", 0.7735, 0.2038, 0.3407], ["O", 0.3953, 0.1162, 0.5823], ["O", 0.7418, 0.1024, 0.6776], ["O", 0.6691, 0.1053, 0.5501], ["O", 0.3472, 0.0255, 0.2408], ["Sc", 0.9405, 0.9721, 0.3728], ["O", 0.1498, 0.2213, 0.6229], ["N", 0.6695, 0.1299, 0.2477], ["O", 0.7841, 0.0843, 0.9013], ["Sc", 0.1767, 0.4022, 0.5981], ["O", 0.3157, 0.0522, 0.4847], ["O", 0.9534, 0.7511, 0.2767], ["H", 0.6899, 0.2027, 0.2199], ["H", 0.2388, 0.6131, 0.2261], ["H", 0.7096, 0.0763, 0.2308], ["H", 0.0231, 0.3583, 0.2755], ["H", 0.8445, 0.0519, 0.9109], ["H", 0.3543, 0.0406, 0.8823], ["H", 0.1213, 0.8127, 0.8457], ["H", 0.4269, 0.3454, 0.9078]]}, "definitions": "The barrier for holes is the channel's valence edge less the insulator's, and that for electrons is the insulator's conduction edge less the channel's. By our own rule, the glass's valence edge passes over one filled level for every 20 anions, which in oxides usually puts it 0.2 to 0.7 eV under the highest, and with nitrogen can put it further. Its conduction edge passes over up to as many empty levels that are spread over fewer than ten atoms.", "run_times": ["r²SCAN and HSE06 on the channel in our DFT code, 2 runs (3 to 12 atoms): 24 to 45 s each on 16 vCPUs (AMD EPYC, Intel Xeon).", "melt, quench and vibrations of the glass with PET-MAD, 6 runs (97 atoms): 1,267 to 1,972 s each on 4 vCPUs (AMD EPYC, Intel Xeon).", "r²SCAN relaxation of the glass in our DFT code, 6 runs (97 atoms): 132 to 431 s each on 16 vCPUs (AMD EPYC, Intel Xeon).", "levels of the glass in our DFT code, once with HSE06 and twice with dielectric-dependent PBE0, 6 runs (97 atoms): 214 to 606 s each on 16 vCPUs (AMD EPYC, Intel Xeon).", "melt and quench of the film with PET-MAD, 16 runs (133 atoms): 885 to 2,456 s each on 4 vCPUs (AMD EPYC, Intel Xeon).", "relaxation of the sheet on the film with PET-MAD and D3, 16 runs (169 atoms): 259 to 741 s each on 4 vCPUs (AMD EPYC, Intel Xeon).", "r²SCAN+rVV10 relaxation of the stack in our DFT code, 15 runs (169 atoms): 97 to 375 s each on 16 vCPUs (AMD EPYC, Intel Xeon).", "r²SCAN+rVV10 relaxation of the stack in our DFT code, with no result as it stopped with an error, 2 runs: 35 to 36 s each on 16 vCPUs (AMD EPYC)."]}